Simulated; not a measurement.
{"material": "amorphous SiO₂/largely crystalline HfO₂ with an oxide layer of 75% Zr and 25% Pm", "family": "dipole layers between amorphous silica and largely crystalline hafnia", "design": {"dopant": "Zr", "codopant": "Pm", "share": 25}, "added_cations_1e14_per_cm2": {"Pm": 1.81, "Zr": 5.44}, "method": "Learned potentials made this structure. NEP89 quenched the two films, and PET-MAD relaxed them, and then, with every mass set to 25 u, melted the middle of the stack at 5000 K, held it at 3200 K for 4.5 ps, cooled it to 1400 K in 9 ps and then to 100 K, and relaxed it. r²SCAN in our DFT code at 500 eV (PAW, Γ point, dipole correction) then relaxed it for up to 12 steps, towards 0.12 eV/Å. Atoms tagged 0 stayed where the potentials put them, and those tagged 2 moved as one body. The undoped stacks' and crystalline oxides' values were calculated beforehand in our DFT code, with the same PAW files. A threshold shift is the vacuum step of a blank, which is the same stack with a layer of HfO₂, less this stack's. The learned potential is poor for open 4f shells, so it melted La in place of Pm, and only the DFT relaxation tells the two apart. There Pm is trivalent, with its 4f electrons held in the core, so their levels are left out of the gap.", "check_against_measurements": "This method missed its check: for six elements, differences between mean shifts were 0.32 V off, where 0.25 was allowed and predicting no change gives 0.44. That supports a large change's direction, and not its size. The other quantities are unchecked. No measured shift was compared for Pm. No measured shift was compared for Zr.", "limits": "There is no silicon channel, gate metal or fixed charge, and the layer was put at the interface by hand. The potentials have no explicit long-range electrostatics. PET-MAD's energies favour large dipoles more than r²SCAN's do, so it probably exaggerates differences between layers. The slab's free faces can set its gap. The melt's height is fixed by an assumed volume for each oxide, which the added thickness mostly repeats.", "note": "This is one small glass. Its step scatters from glass to glass by 0.6 to 1.2 V, depending on the layer, so only the mean of many is a prediction. A state's shares are as our DFT code divides it among the atoms, and another division would give other shares.", "caution": "Some of these results are doubtful; see the notes after them.", "zero_of_the_shifts": "The blank only adds HfO₂ to HfO₂, which should shift nothing, yet its vacuum step lies 0.26 ± 0.05 V from that of the stack with no layer, for an unknown cause. So the zero of these shifts is unsure by about that much, and those from the blank were mostly more negative than the measured ones. This layer's mean shift is negative from the blank and positive from the stack with no layer, so the calculation doesn't show which way it moves a threshold.", "threshold_shift_of_all_cells_V": {"mean": -0.224, "standard_error": 0.069, "cells": 126, "mean_from_the_stack_with_no_layer": 0.037}, "r2SCAN": {"vacuum_step_hafnia_less_silica_eV": -0.597, "slab_gap_eV": 4.119, "highest_filled_state_shares": {"Si": 0.0, "O": 0.95, "Hf": 0.05, "Zr": 0.0, "Pm": 0.0}, "lowest_empty_state_shares": {"Si": 0.05, "O": 0.41, "Hf": 0.01, "Zr": 0.15, "Pm": 0.38}, "threshold_shift_V": -0.67, "largest_force_left_eV_per_angstrom": 0.088, "dopants": {"Pm": {"effective_coordination_number": 4.82, "oxygen_bond_angstrom": 2.384, "share_of_its_oxygens_on_Si": 0.64, "share_of_its_oxygens_on_Hf": 0.27}, "Zr": {"effective_coordination_number": 5.32, "oxygen_bond_angstrom": 2.08, "share_of_its_oxygens_on_Si": 0.6, "share_of_its_oxygens_on_Hf": 0.36}}, "Si_O_Si_bridges": 38, "oxygens_on_one_Si": 20, "O_O_bonds": 0}, "structure_from_the_learned_potentials": {"cell_angstrom": [10.5, 10.5, 29.0], "elements": "Si O Si O O O O O O Si O O Si O O O Si O O O Si O O O Si O O O O O Si O Si Si Si Si Si Si O O O O O Si Si O O O Si O O Si O Si Si O O Si O Si O O O O Si O O O O O Si O O O O Hf O O O O Hf O O Hf O Hf Hf O O O O O Hf O Hf O Hf O Hf Hf Hf O Hf O Hf O Hf O Hf O O Hf O O Hf O Hf O O O O O O Hf Hf Hf Hf O O O O Hf O O O O O O O O O Hf O O O O Zr O O Zr Pm O O O O O O O O O Zr O Zr O Zr Pm Zr", "tags": "11010110011110111000000011111010111100011100100100101001100110111001000112222112122212121111211211121212221122211211221112111221122222221111221211111111111111111111111", "positions_angstrom": [[8.388, 5.804, 11.656], [5.343, 2.255, 14.79], [9.562, 9.841, 6.341], [5.076, 6.808, 14.568], [8.583, 8.67, 5.733], [9.977, 5.566, 11.916], [9.242, 2.213, 12.413], [3.155, 3.699, 7.896], [9.185, 4.072, 5.636], [6.051, 1.286, 13.701], [0.02, 8.666, 11.898], [10.496, 0.433, 10.478], [4.49, 7.162, 10.451], [2.905, 9.26, 7.628], [3.451, 8.336, 10.081], [5.514, 3.348, 9.727], [2.44, 9.273, 9.215], [1.441, 1.63, 7.332], [7.373, 2.01, 5.815], [2.531, 6.176, 7.346], [7.741, 3.559, 6.267], [5.068, 5.57, 7.626], [2.299, 7.861, 5.405], [6.284, 1.317, 8.087], [1.39, 1.29, 10.45], [1.397, 2.726, 9.624], [8.662, 8.948, 10.022], [2.86, 6.296, 15.699], [4.89, 0.271, 13.221], [8.574, 0.166, 7.358], [8.673, 0.13, 15.154], [7.752, 3.458, 7.923], [3.932, 3.049, 14.91], [6.764, 2.633, 8.981], [7.901, 2.713, 11.679], [6.646, 4.04, 18.647], [7.122, 0.737, 6.83], [2.515, 6.272, 5.728], [0.587, 4.054, 7.351], [4.505, 6.478, 11.911], [0.923, 8.33, 16.022], [3.771, 5.765, 9.714], [2.121, 0.061, 5.427], [1.067, 1.28, 5.763], [7.546, 7.804, 9.581], [4.037, 5.784, 5.251], [10.129, 0.573, 5.428], [0.908, 8.753, 9.454], [3.575, 5.255, 8.18], [0.416, 9.106, 6.852], [7.694, 4.334, 11.746], [7.108, 8.424, 6.432], [8.184, 6.416, 10.156], [5.492, 5.781, 6.065], [1.964, 9.177, 6.302], [5.973, 7.728, 10.098], [7.31, 0.706, 14.484], [1.657, 3.068, 8.068], [7.347, 8.009, 7.991], [0.668, 5.268, 12.953], [7.109, 8.008, 17.804], [6.373, 9.893, 6.272], [9.183, 9.331, 14.337], [9.689, 6.955, 18.025], [10.214, 9.3, 10.447], [0.985, 2.749, 5.054], [1.237, 5.369, 5.18], [7.818, 2.192, 10.159], [6.233, 7.219, 5.799], [6.572, 4.59, 5.739], [0.334, 4.105, 5.751], [7.75, 6.765, 12.782], [0.332, 4.337, 16.82], [2.326, 8.266, 22.126], [0.563, 3.332, 23.941], [4.075, 7.152, 22.413], [5.82, 5.745, 21.927], [7.856, 10.092, 19.326], [3.99, 6.814, 20.213], [7.579, 0.525, 23.878], [5.721, 9.347, 17.02], [4.071, 3.336, 23.939], [0.569, 0.523, 23.884], [4.068, 1.901, 22.414], [6.686, 5.283, 15.594], [0.575, 7.149, 22.419], [9.373, 5.921, 19.819], [7.567, 3.335, 23.937], [6.938, 3.219, 17.302], [2.694, 8.499, 13.577], [3.794, 9.673, 16.023], [0.406, 4.566, 19.71], [9.317, 4.485, 23.514], [8.031, 4.525, 19.3], [5.986, 0.578, 19.758], [2.313, 0.488, 21.929], [8.94, 8.887, 18.138], [2.81, 3.998, 18.94], [5.839, 7.242, 19.378], [2.317, 4.484, 23.514], [2.05, 0.278, 19.732], [5.819, 3.016, 22.119], [0.381, 6.315, 16.349], [4.067, 5.776, 23.88], [0.565, 1.898, 22.412], [4.081, 8.584, 23.941], [4.041, 2.484, 18.261], [0.403, 3.949, 13.861], [5.82, 4.486, 23.508], [7.574, 8.585, 23.939], [5.825, 8.268, 22.118], [2.218, 5.816, 19.803], [0.603, 6.992, 20.374], [9.318, 5.745, 21.934], [0.841, 3.15, 18.403], [5.378, 0.82, 17.778], [9.328, 9.737, 23.51], [9.328, 8.266, 22.126], [1.844, 6.573, 17.98], [0.657, 1.798, 20.266], [5.413, 9.2, 19.313], [0.58, 8.581, 23.946], [2.192, 1.55, 18.109], [2.663, 8.197, 17.112], [9.285, 1.042, 19.717], [7.57, 1.901, 22.408], [5.828, 9.734, 23.509], [9.089, 6.265, 15.459], [10.477, 9.964, 19.121], [5.822, 0.492, 21.927], [7.566, 5.777, 23.886], [7.575, 7.152, 22.414], [4.071, 0.525, 23.883], [2.316, 3.013, 22.129], [9.323, 0.491, 21.923], [2.311, 5.74, 21.931], [2.74, 1.977, 14.634], [5.539, 3.122, 19.415], [7.532, 1.81, 20.349], [6.555, 8.79, 15.341], [0.569, 5.774, 23.891], [2.326, 9.734, 23.515], [3.934, 1.245, 20.08], [9.317, 3.019, 22.121], [1.783, 1.854, 11.917], [3.978, 4.312, 13.898], [4.833, 5.687, 16.305], [9.647, 1.463, 15.075], [3.996, 3.636, 16.454], [0.426, 1.974, 13.499], [4.118, 3.966, 11.423], [2.126, 5.265, 12.25], [4.638, 7.541, 17.364], [6.521, 2.204, 12.443], [2.624, 9.232, 18.735], [7.669, 7.109, 20.265], [0.866, 6.521, 14.028], [2.527, 0.294, 9.826], [9.596, 2.226, 18.133], [8.502, 10.18, 16.698], [7.265, 7.027, 14.702], [5.763, 5.421, 18.273], [0.484, 8.642, 13.812], [1.192, 0.043, 13.917], [3.276, 6.536, 13.681], [8.599, 3.672, 16.015], [3.231, 10.379, 14.256]]}, "structure_after_r2SCAN": {"cell_angstrom": [10.5, 10.5, 29.0], "elements": "Si O Si O O O O O O Si O O Si O O O Si O O O Si O O O Si O O O O O Si O Si Si Si Si Si Si O O O O O Si Si O O O Si O O Si O Si Si O O Si O Si O O O O Si O O O O O Si O O O O Hf O O O O Hf O O Hf O Hf Hf O O O O O Hf O Hf O Hf O Hf Hf Hf O Hf O Hf O Hf O Hf O O Hf O O Hf O Hf O O O O O O Hf Hf Hf Hf O O O O Hf O O O O O O O O O Hf O O O O Zr O O Zr Pm O O O O O O O O O Zr O Zr O Zr Pm Zr", "tags": "11010110011110111000000011111010111100011100100100101001100110111001000112222112122212121111211211121212221122211211221112111221122222221111221211111111111111111111111", "positions_angstrom": [[8.462, 5.773, 11.599], [5.362, 2.217, 14.756], [9.562, 9.841, 6.341], [5.121, 6.794, 14.518], [8.583, 8.67, 5.733], [10.06, 5.557, 11.82], [9.303, 2.166, 12.376], [3.155, 3.699, 7.896], [9.185, 4.072, 5.636], [6.09, 1.268, 13.666], [0.045, 8.701, 11.871], [10.479, 0.418, 10.366], [4.525, 7.166, 10.43], [2.905, 9.26, 7.628], [3.49, 8.339, 10.066], [5.55, 3.368, 9.729], [2.453, 9.259, 9.213], [1.441, 1.63, 7.332], [7.373, 2.01, 5.815], [2.531, 6.176, 7.346], [7.741, 3.559, 6.267], [5.068, 5.57, 7.626], [2.299, 7.861, 5.405], [6.284, 1.317, 8.087], [1.374, 1.267, 10.419], [1.38, 2.711, 9.614], [8.687, 8.913, 10.0], [2.919, 6.281, 15.651], [4.952, 0.239, 13.164], [8.574, 0.166, 7.358], [8.706, 0.163, 15.148], [7.752, 3.458, 7.923], [3.978, 3.055, 14.841], [6.774, 2.624, 8.987], [7.961, 2.674, 11.649], [6.625, 4.064, 18.62], [7.122, 0.737, 6.83], [2.515, 6.272, 5.728], [0.587, 4.054, 7.351], [4.566, 6.466, 11.883], [0.952, 8.311, 15.947], [3.785, 5.772, 9.71], [2.121, 0.061, 5.427], [1.067, 1.28, 5.763], [7.576, 7.775, 9.568], [4.037, 5.784, 5.251], [10.129, 0.573, 5.428], [0.933, 8.709, 9.438], [3.575, 5.255, 8.18], [0.416, 9.106, 6.852], [7.78, 4.299, 11.699], [7.108, 8.424, 6.432], [8.212, 6.373, 10.098], [5.492, 5.781, 6.065], [1.964, 9.177, 6.302], [6.01, 7.718, 10.094], [7.326, 0.688, 14.482], [1.657, 3.068, 8.068], [7.347, 8.009, 7.991], [0.726, 5.265, 12.892], [7.085, 8.048, 17.78], [6.373, 9.893, 6.272], [9.236, 9.389, 14.31], [9.646, 6.985, 17.972], [10.233, 9.286, 10.408], [0.985, 2.749, 5.054], [1.237, 5.369, 5.18], [7.839, 2.141, 10.135], [6.233, 7.219, 5.799], [6.572, 4.59, 5.739], [0.334, 4.105, 5.751], [7.819, 6.731, 12.723], [0.289, 4.369, 16.786], [2.26, 8.383, 22.068], [0.497, 3.449, 23.884], [4.009, 7.269, 22.355], [5.754, 5.863, 21.869], [7.79, 10.189, 19.264], [3.923, 6.912, 20.154], [7.513, 0.642, 23.82], [5.718, 9.392, 16.977], [4.005, 3.453, 23.882], [0.503, 0.64, 23.826], [4.002, 2.018, 22.357], [6.737, 5.285, 15.578], [0.509, 7.266, 22.362], [9.321, 5.979, 19.786], [7.5, 3.452, 23.879], [6.971, 3.259, 17.288], [2.732, 8.512, 13.51], [3.812, 9.692, 15.957], [0.365, 4.644, 19.684], [9.251, 4.602, 23.457], [7.968, 4.579, 19.336], [5.919, 0.654, 19.704], [2.247, 0.606, 21.872], [8.888, 8.921, 18.165], [2.765, 4.074, 18.864], [5.793, 7.3, 19.336], [2.25, 4.601, 23.457], [1.969, 0.338, 19.674], [5.752, 3.134, 22.062], [0.335, 6.346, 16.349], [4.001, 5.893, 23.823], [0.498, 2.016, 22.355], [4.015, 8.701, 23.883], [3.975, 2.533, 18.208], [0.434, 3.959, 13.811], [5.754, 4.603, 23.451], [7.508, 8.702, 23.881], [5.759, 8.386, 22.06], [2.164, 5.89, 19.76], [0.544, 7.084, 20.311], [9.252, 5.862, 21.876], [0.803, 3.213, 18.391], [5.325, 0.871, 17.718], [9.262, 9.854, 23.452], [9.262, 8.384, 22.068], [1.824, 6.634, 17.928], [0.593, 1.899, 20.202], [5.382, 9.262, 19.247], [0.513, 8.699, 23.889], [2.126, 1.608, 18.053], [2.671, 8.235, 17.064], [9.212, 1.136, 19.658], [7.504, 2.018, 22.351], [5.761, 9.851, 23.452], [9.105, 6.254, 15.382], [10.429, 10.042, 19.12], [5.756, 0.609, 21.869], [7.5, 5.894, 23.829], [7.508, 7.269, 22.356], [4.005, 0.642, 23.825], [2.25, 3.13, 22.072], [9.257, 0.609, 21.865], [2.245, 5.858, 21.873], [2.77, 2.002, 14.56], [5.49, 3.144, 19.349], [7.472, 1.899, 20.292], [6.591, 8.771, 15.328], [0.503, 5.891, 23.834], [2.26, 9.852, 23.457], [3.857, 1.315, 20.016], [9.251, 3.136, 22.063], [1.748, 1.763, 11.905], [4.078, 4.29, 13.804], [4.883, 5.698, 16.279], [9.632, 1.534, 15.081], [4.019, 3.656, 16.377], [0.471, 1.976, 13.51], [4.272, 4.118, 11.452], [2.203, 5.238, 12.222], [4.635, 7.572, 17.328], [6.584, 2.202, 12.435], [2.574, 9.32, 18.645], [7.655, 7.236, 20.2], [0.913, 6.527, 13.948], [2.525, 0.276, 9.812], [9.543, 2.318, 18.065], [8.552, 10.184, 16.683], [7.286, 7.023, 14.644], [5.742, 5.452, 18.252], [0.513, 8.656, 13.788], [1.224, 0.048, 13.968], [3.301, 6.551, 13.668], [8.651, 3.675, 16.034], [3.272, 10.386, 14.19]]}, "notes_on_the_results": {"known_limit": "Where our DFT code holds a lanthanide's 4f shell in the core, it uses pslibrary's PAW files with an added f projector. That projector was set by agreement with VASP, so a repeat in VASP isn't wholly independent. "}, "run_times": ["melt and quench of 2 cells with the learned potential PET-MAD, 64 runs (167 atoms): 2,367 to 5,759 s each on 4 vCPUs (AMD EPYC, Intel Xeon).", "r²SCAN relaxation in our DFT code, 127 runs (167 atoms): 127 to 958 s each on 16 vCPUs (AMD EPYC, Intel Xeon).", "HSE06 single point in our DFT code, 4 runs (167 atoms): 510 to 1,216 s each on 16 vCPUs (AMD EPYC, Intel Xeon)."]}